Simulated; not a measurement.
{"formula": "GaAsO4", "space_group": "P3_121", "property": "infrared spectrum", "method": {"name": "r²SCAN, from the harmonic vibrations at Γ and the Born charges", "program": "dft", "known_error": "In our tests of r²SCAN on 200 measured infrared and Raman lines of 41 crystals, half of the frequencies were within 1.6% and nine in ten within 7%, soft ones worst, but no intensity was compared with a measurement."}, "notes": ["By symmetry, the optical modes are 8A1, seen in Raman spectra alone; 9A2, seen in infrared spectra alone; and 17E, seen in both Raman and infrared spectra.", "Only a few kinds of bond are examined in naming a mode's motion, so it may also stretch others.", "The lines are at their harmonic, transverse frequencies. Stability away from Γ wasn't calculated. Intensities are areas, averaged over directions and for a mole of the formula as it's written. A relative one has the largest as 100, and is null where symmetry forbids the line. Brackets give the direction of the field that is absorbed. Only the main shares of the kinetic energy are given.", "The remaining notes are on the crystal's structure and ground state.", "The gap in r²SCAN is typically 20 to 30% too narrow, by our tests."], "structure": {"cell": {"a": 4.999, "c": 11.439}, "sites": [["Ga", "3a", 0.451, 0, "1/3"], ["As", "3b", 0.4491, 0, "5/6"], ["O", "6c", 0.0801, 0.6825, 0.2836], ["O", "6c", 0.1014, 0.7044, 0.7949]], "relaxed_in": "r²SCAN", "starting_structure": "a measured one from the Crystallography Open Database"}, "values": {"infrared_active_lines": 26, "strongest_line_cm-1": 848, "its_intensity_km_per_mol": 1189, "total_intensity_km_per_mol": 3373, "highest_polar_longitudinal_frequency_cm-1": 963, "lines": [{"frequency_cm-1": 44, "symmetry": "A2 (∥ c)", "relative_intensity": 0, "raman_active": false, "kinetic_energy": "Ga 35%, As 33%, O 32%"}, {"frequency_cm-1": 82, "symmetry": "E (⊥ c)", "relative_intensity": 0, "raman_active": true, "kinetic_energy": "As 38%, Ga 32%, O 30%"}, {"frequency_cm-1": 114, "symmetry": "E (⊥ c)", "relative_intensity": 0, "raman_active": true, "kinetic_energy": "O 86%"}, {"frequency_cm-1": 122, "symmetry": "A1", "relative_intensity": null, "raman_active": true, "kinetic_energy": "As 53%, O 46%"}, {"frequency_cm-1": 125, "symmetry": "A2 (∥ c)", "relative_intensity": 0, "raman_active": false, "kinetic_energy": "O 88%"}, {"frequency_cm-1": 130, "symmetry": "E (⊥ c)", "relative_intensity": 0, "raman_active": true, "kinetic_energy": "O 49%, As 30%, Ga 20%"}, {"frequency_cm-1": 161, "symmetry": "A1", "relative_intensity": null, "raman_active": true, "kinetic_energy": "Ga 80%, O 19%"}, {"frequency_cm-1": 177, "symmetry": "E (⊥ c)", "relative_intensity": 3, "raman_active": true, "kinetic_energy": "O 72%, Ga 18%"}, {"frequency_cm-1": 199, "symmetry": "A2 (∥ c)", "relative_intensity": 7, "raman_active": false, "kinetic_energy": "O 70%, Ga 26%"}, {"frequency_cm-1": 213, "symmetry": "E (⊥ c)", "relative_intensity": 6, "raman_active": true, "kinetic_energy": "Ga 66%, O 28%"}, {"frequency_cm-1": 239, "symmetry": "E (⊥ c)", "relative_intensity": 1, "raman_active": true, "kinetic_energy": "O 84%"}, {"frequency_cm-1": 255, "symmetry": "A1", "relative_intensity": null, "raman_active": true, "kinetic_energy": "O 98%"}, {"frequency_cm-1": 285, "symmetry": "A2 (∥ c)", "relative_intensity": 2, "raman_active": false, "kinetic_energy": "O 37%, As 32%, Ga 31%"}, {"frequency_cm-1": 292, "symmetry": "E (⊥ c)", "relative_intensity": 14, "raman_active": true, "kinetic_energy": "O 55%, Ga 24%, As 21%"}, {"frequency_cm-1": 300, "symmetry": "E (⊥ c)", "relative_intensity": 1, "raman_active": true, "kinetic_energy": "O 48%, As 35%, Ga 17%"}, {"frequency_cm-1": 316, "symmetry": "A1", "relative_intensity": null, "raman_active": true, "kinetic_energy": "O 82%, As 16%"}, {"frequency_cm-1": 325, "symmetry": "A2 (∥ c)", "relative_intensity": 0, "raman_active": false, "kinetic_energy": "O 35%, As 34%, Ga 31%"}, {"frequency_cm-1": 333, "symmetry": "E (⊥ c)", "relative_intensity": 10, "raman_active": true, "kinetic_energy": "O 64%, As 25%"}, {"frequency_cm-1": 422, "symmetry": "A1", "relative_intensity": null, "raman_active": true, "kinetic_energy": "O 98%"}, {"frequency_cm-1": 436, "symmetry": "E (⊥ c)", "relative_intensity": 0, "raman_active": true, "kinetic_energy": "O 85%"}, {"frequency_cm-1": 492, "symmetry": "E (⊥ c)", "relative_intensity": 12, "raman_active": true, "kinetic_energy": "O 67%, As 17%, Ga 16%"}, {"frequency_cm-1": 498, "symmetry": "A2 (∥ c)", "relative_intensity": 25, "raman_active": false, "kinetic_energy": "O 68%, Ga 18%"}, {"frequency_cm-1": 528, "symmetry": "A2 (∥ c)", "relative_intensity": 3, "raman_active": false, "kinetic_energy": "O 66%, As 20%"}, {"frequency_cm-1": 543, "symmetry": "A1", "relative_intensity": null, "raman_active": true, "kinetic_energy": "O 70%, As 16%"}, {"frequency_cm-1": 552, "symmetry": "E (⊥ c)", "relative_intensity": 13, "raman_active": true, "kinetic_energy": "O 74%"}, {"frequency_cm-1": 562, "symmetry": "E (⊥ c)", "relative_intensity": 0, "raman_active": true, "kinetic_energy": "O 74%"}, {"frequency_cm-1": 842, "symmetry": "A2 (∥ c)", "relative_intensity": 0, "raman_active": false, "kinetic_energy": "O 86%", "motion": "stretches As–O"}, {"frequency_cm-1": 848, "symmetry": "E (⊥ c)", "relative_intensity": 100, "raman_active": true, "kinetic_energy": "O 86%", "motion": "stretches As–O"}, {"frequency_cm-1": 863, "symmetry": "E (⊥ c)", "relative_intensity": 21, "raman_active": true, "kinetic_energy": "O 86%", "motion": "stretches As–O"}, {"frequency_cm-1": 867, "symmetry": "A1", "relative_intensity": null, "raman_active": true, "kinetic_energy": "O 87%", "motion": "stretches As–O"}, {"frequency_cm-1": 867, "symmetry": "A2 (∥ c)", "relative_intensity": 63, "raman_active": false, "kinetic_energy": "O 86%", "motion": "stretches As–O"}, {"frequency_cm-1": 922, "symmetry": "E (⊥ c)", "relative_intensity": 2, "raman_active": true, "kinetic_energy": "O 97%", "motion": "stretches As–O"}, {"frequency_cm-1": 923, "symmetry": "A1", "relative_intensity": null, "raman_active": true, "kinetic_energy": "O 100%", "motion": "stretches As–O"}, {"frequency_cm-1": 958, "symmetry": "E (⊥ c)", "relative_intensity": 0, "raman_active": true, "kinetic_energy": "O 84%", "motion": "stretches As–O"}]}, "ground_state": {"method": "r²SCAN", "program": "dft", "energy_above_hull_meV_per_atom": 0, "magnetic_order": "none"}, "notes_on_the_results": {"notes": ["The Born charges, as means over directions and each element's atoms, are 3.03 for Ga, 3.60 for As and −1.66 for O. A line's dipole needn't follow from the mean Born charges, since their principal values run from −2.76 to −1.00 for O."]}, "run_times": {"this_property": ["r²SCAN DFPT Γ-point phonons, permittivity and Born charges with their ground state (18 atoms, 50 k-points, further k-points of its own for the field's response): 1.8 min on 4 vCPUs (Intel Xeon 6975P-C)."]}}